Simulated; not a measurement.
{"formula": "Fe4Ir2AlSi", "space_group": "P-4m2", "property": "Bader charges", "method": {"name": "r²SCAN, with Bader's analysis of the density", "program": "our DFT code", "known_error": "In our tests on over 100 crystals, our DFT code's and VASP's mean charges of an element differed by 0.01 e in the median, and by about 0.3 e at most, in perchlorates, where our DFT code's match a calculation with all the electrons."}, "notes": ["Sites are numbered by element in the order of the structure's list, and are given only where an element's atoms differ by 0.05 e or more.", "A Bader charge is not an oxidation state: in a salt it's usually smaller, and in an alloy it also counts how the atoms share the space.", "Our own script averages the atoms' charges, and gives any maximum of the density on a bond between two like atoms of a non-metal or metalloid to those atoms.", "Electrons between the atoms, as in an electride, count as an atom's unless the density has a maximum there.", "The values leave out spin–orbit coupling.", "The remaining notes are on the crystal's structure and ground state.", "r²SCAN puts the magnetic metals Cr, Fe and Co too low in energy beside many of their compounds, so one that has been made can seem unstable, most of all where that element is among its competing phases.", "r²SCAN can give a metal moments that are too large, or that the real one lacks, and can choose the wrong order."], "structure": {"cell": {"a": 4.125, "c": 5.875}, "sites": [["Fe", "1a", 0, 0, 0], ["Fe", "1c", 0.5, 0.5, 0.5], ["Fe", "2g", 0, 0.5, 0.2551], ["Ir", "2g", 0, 0.5, 0.7429], ["Al", "1b", 0.5, 0.5, 0], ["Si", "1d", 0, 0, 0.5]], "relaxed_in": "r²SCAN", "starting_structure": "a calculated one from the Open Quantum Materials Database"}, "values": {"mean_charges_e": {"Fe": 0.29, "Ir": -1.94, "Al": 2.07, "Si": 0.66}, "charges_of_unlike_sites_e": {"Fe1": 0.51, "Fe2": 0.57, "Fe3": 0.03}, "mean_basin_volumes_Å3": {"Fe": 10.7, "Ir": 20.8, "Al": 5.0, "Si": 10.5}}, "ground_state": {"method": "r²SCAN", "program": "our DFT code", "energy_above_hull_meV_per_atom": 54, "magnetic_order": "ferromagnetic"}, "run_times": {"this_property": ["Our DFT code, r²SCAN single point with Bader charges (8 atoms, 864 k-points, spin-polarised): 1.8 min on 4 vCPUs (AMD EPYC)."]}}